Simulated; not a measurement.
{"formula": "Pt2AuTe3", "space_group": "P-3m1", "property": "band gap", "method": {"name": "HSE06, without phonons or spin–orbit coupling, but for the values that name the coupling", "program": "dft", "known_error": "In our tests HSE06 closed several narrow gaps, of up to 0.3 eV, and an optical one of 0.75 eV. A zero can also be false where the real crystal has a lower symmetry."}, "notes": ["The calculation keeps the crystal's symmetry, so it could miss a gap that needs orbitals or charges to order, or atoms to pair."], "values": {"band_gap_eV": 0.0, "band_gap_with_spin_orbit_eV": 0.0}, "structure": {"cell": {"a": 7.928, "c": 5.223}, "sites": [["Pt", "1a", 0, 0, 0], ["Pt", "3e", 0.5, 0, 0], ["Au", "2d", "1/3", "2/3", 0.3259], ["Te", "6i", 0.1751, 0.8249, 0.7421]], "relaxed_in": "r²SCAN", "starting_structure": "a calculated one from the Alexandria database"}, "ground_state": {"method": "r²SCAN", "program": "dft", "energy_above_hull_meV_per_atom": 64, "band_gap_eV": 0.0, "band_gap_with_spin_orbit_eV": 0.0, "magnetic_order": "none"}, "notes_on_the_results": {"notes": ["When HSE06 is made self-consistent with spin–orbit coupling, there is still no gap."]}, "run_times": {"this_property": ["HSE06 single point with band energies (12 atoms, 60 k-points, bands at 8 k-points): 32 s on 16 vCPUs (AMD EPYC).", "HSE06 single point (12 atoms, 60 k-points): 44 s on 16 vCPUs (Intel Xeon).", "r²SCAN+SOC single point with band energies (12 atoms, 144 k-points, with a search for the band edges over many further k-points): 87 s on 16 vCPUs (Intel Xeon).", "HSE06+SOC single point with band energies (12 atoms, 60 k-points, bands at 2 k-points): 12 min on 16 vCPUs (Intel Xeon).", "Together these used 3.8 vCPU-hours."]}}